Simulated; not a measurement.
{"formula": "CuMnSnSe4", "space_group": "Imma", "property": "Bader charges", "method": {"name": "r²SCAN, with Bader's analysis of the density", "program": "our DFT code", "known_error": "In our tests on over 100 crystals, our DFT code's and VASP's mean charges of an element differed by 0.01 e in the median, and by about 0.3 e at most, in perchlorates, where our DFT code's match a calculation with all the electrons."}, "notes": ["A Bader charge is not an oxidation state: in a salt it's usually smaller, and in an alloy it also counts how the atoms share the space.", "Our own script averages the atoms' charges, and gives any maximum of the density on a bond between two like atoms of a non-metal or metalloid to those atoms.", "Electrons between the atoms, as in an electride, count as an atom's unless the density has a maximum there.", "The values leave out spin–orbit coupling.", "The remaining notes are on the crystal's structure and ground state.", "Without a U, r²SCAN can turn an insulating sulfide or selenide with moments into a metal, as r²SCAN did GaV₄S₈ in our tests, though most such metals had no gap in HSE06 either.", "r²SCAN can give a metal moments that are too large, or that the real one lacks, and can choose the wrong order."], "values": {"mean_charges_e": {"Cu": 0.49, "Mn": 1.19, "Sn": 1.35, "Se": -0.76}, "mean_basin_volumes_Å3": {"Cu": 15.6, "Mn": 11.5, "Sn": 16.9, "Se": 28.3}}, "structure": {"cell": {"a": 7.594, "b": 7.736, "c": 10.722}, "sites": [["Cu", "4e", 0, 0.25, 0.6361], ["Mn", "4c", 0.25, 0.25, 0.25], ["Sn", "4a", 0, 0, 0], ["Se", "8h", 0, 0.0165, 0.2508], ["Se", "8i", 0.2482, 0.25, 0.4929]], "relaxed_in": "r²SCAN", "starting_structure": "a calculated one from the Alexandria database"}, "ground_state": {"method": "r²SCAN", "program": "our DFT code", "energy_above_hull_meV_per_atom": 9, "magnetic_order": "ferromagnetic"}, "run_times": {"this_property": ["Our DFT code, r²SCAN single point with Bader charges (14 atoms, 300 k-points, spin-polarised): 77 s on 16 vCPUs (AMD EPYC)."]}}